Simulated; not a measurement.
{"formula": "NaCuAlF6", "space_group": "C2/c", "property": "relaxed structure and formation energy", "method": {"name": "r²SCAN+U (U = 3 eV on Cu)", "program": "dft", "known_error": "On oxides, oxysalts and halides of mono- and divalent Cu in our tests, each left out of the fit of its elements' energies, it missed measured formation enthalpies by 0.02 eV per atom on average. Its competing phases and elements may have used any of our builds. Put on one zero, their energies agreed within 0.13 meV per atom in nine of ten, but about one magnetic run in fifty ended in another state."}, "notes": ["A learned potential took the relaxation's first steps, and DFT finished it. No distortion of lower symmetry was looked for, except any that an order of spins or orbitals brings, so the crystal may be unstable against one.", "The hull is built from a list of measured and predicted phases of these elements, in the same method. Most of those were relaxed by a learned potential and then loosely by DFT, which in a few left the potential's cell as it was.", "The energies of the metals with a U, and of O₂, F₂ and Cl₂, each have a shift that is fitted to measured formation enthalpies.", "A label such as F1 counts that element's sites, in the structure's order.", "The formation energy is relative to bcc Na, Cu's fitted energy, fcc Al and F₂'s fitted energy.", "Our list of phases has no other structure of this formula, so none was compared.", "In our tests on five chlorides and bromides, the gap in r²SCAN with a U was up to 1.5 eV too narrow. We have tested no fluoride, whose gap may be several eV too narrow.", "r²SCAN+U can choose the wrong magnetic order, or give one to a crystal that really has none.", "With a U, an order of the d orbitals can distort a crystal far more than it really does."], "caution": "Some of these results are doubtful; see the notes after them.", "values": {"formation_energy_eV_per_atom": -3.028, "energy_above_hull_meV_per_atom": 17, "band_gap_eV": 2.79, "gap_is_direct": false, "least_direct_gap_eV": 2.84, "density_g_per_cm3": 3.51, "volume_Å3_per_atom": 11.95, "magnetic_order": "ferromagnetic", "kind_of_order_is_decided_in_this_method": false, "net_moment_μB_per_formula_unit": 1.0, "dimensions_of_bonding": 3, "is_polar": false, "nearest_neighbours_Å": {"Al–F": 1.79, "Cu–F": 1.91, "Na–F": 2.29}, "neighbours": {"Na": "6 F (4 at 2.29 and 2 at 2.37 Å) [NaF₆ octahedron]", "Cu": "6 F (2 at 1.91, 2 at 2.07 and 2 at 2.10 Å) [CuF₆ octahedron, angles 73 to 97°]", "Al": "6 F (2 at 1.79, 2 at 1.80 and 2 at 1.86 Å) [AlF₆ octahedron, angles 84 to 93°]", "F1": "1 Al at 1.79 Å, 1 Cu at 2.10 Å and 1 Na at 2.29 Å", "F2": "1 Al at 1.86 Å, 1 Cu at 1.91 Å (Al–F–Cu 102°) and 1 Na at 2.37 Å", "F3": "1 Al at 1.80 Å, 1 Cu at 2.07 Å and 1 Na at 2.29 Å"}, "shortest_distances_of_other_pairs_Å": {"Cu–Al": 2.92, "Na–Al": 3.74, "Na–Cu": 3.76}, "lowest_mixture_of_other_formulas": [{"formula": "Na5Al3F14", "space_group": "P4/mnc", "share_of_atoms": 0.489, "formation_energy_eV_per_atom": -3.534, "structure_is_from": "the Materials Project"}, {"formula": "CuF2", "space_group": "P2_1/c", "share_of_atoms": 0.333, "formation_energy_eV_per_atom": -1.878, "structure_is_from": "the Materials Project"}, {"formula": "AlF3", "space_group": "R-3c", "share_of_atoms": 0.178, "formation_energy_eV_per_atom": -3.886, "structure_is_from": "the Materials Project"}], "energy_above_that_mixture_meV_per_atom": 17}, "structure": {"cell": {"a": 5.007, "b": 8.962, "c": 9.587, "beta": 90.88}, "sites": [["Na", "4a", 0, 0, 0], ["Cu", "4e", 0, 0.3311, 0.25], ["Al", "4e", 0, 0.6634, 0.25], ["F", "8f", 0.1428, 0.4807, 0.6449], ["F", "8f", 0.1706, 0.1888, 0.649], ["F", "8f", 0.2103, 0.1746, 0.1378]], "relaxed_in": "r²SCAN+U (U = 3 eV on Cu)", "before_relaxation": {"source": "a calculated one from the Alexandria database", "space_group": "P-31c", "cell": {"a": 5.164, "c": 9.774}, "sites": [["Na", "2b", 0, 0, 0], ["Cu", "2c", "1/3", "2/3", 0.25], ["Al", "2d", "2/3", "1/3", 0.25], ["F", "12i", 0.0316, 0.3817, 0.6444]]}}, "notes_on_the_results": {"notes": ["The lowest orders that were compared lie within 1 meV per magnetic atom of each other, so in this method the crystal would order only below about 10 K, if at all, unless other pairs of spins couple more strongly.", "The crystal's relaxation began in space group P-31c with 18 atoms in the primitive cell, and didn't keep that symmetry.", "Through its 6 F, Na shares corners with 6 Cu and 6 Al. Through its 6 F, Cu shares edges with 3 Al, and corners with 6 Na. Through its 6 F, Al shares edges with 3 Cu, and corners with 6 Na.", "The magnetic order is undecided, since the lowest states are too close to rank with confidence.", "Occupations of the d shells' natural orbitals, out of 1 for each spin, with U = 3 eV on Cu: Cu, majority 1.00 × 3, 0.99 × 2 and minority 1.00 × 4, 0.18.", "The electrons with a U may settle in several states, and this is the lowest that a search found in this cell. The orbitals with a U have less symmetry than the starting structure, and the atoms were free to follow.", "The band gap is indirect, from Γ to a point near k = (0.46, 0, −0.48). Both edges of the gap belong to the minority spin. The least direct gap within one spin lies at a point near k = (0.35, 0.01, 0.45). Here k is in the reciprocal axes of the conventional cell."]}, "run_times": {"relaxation_and_ground_state": ["The learned potential PET-MAD, first guess at the structure, which DFT may not use (18 atoms): 11 s on 4 vCPUs (Intel Xeon).", "r²SCAN+U single point (18 atoms, 48 k-points, spin-polarised): 25 s on 4 vCPUs (Intel Xeon).", "r²SCAN+U search for the lowest filling of the orbitals, 3 runs (18 atoms, spin-polarised, light settings): from 16 s (12 k-points) to 2.0 min (16 k-points) on 4 vCPUs (Intel Xeon), summing to 4.2 min.", "r²SCAN+U single point, 15 runs (18 atoms): from 7 s (30 k-points, light settings) to 33 s (48 k-points, spin-polarised) on 4 vCPUs (Intel Xeon), summing to 4.4 min.", "r²SCAN+U single point, 8 runs (36 atoms, spin-polarised, light settings): from 8 s (15 k-points) to 20 s (16 k-points) on 16 vCPUs (Intel Xeon), summing to 1.8 min.", "r²SCAN+U relaxation, 5 runs (18 atoms, spin-polarised): from 16 s (48 k-points, 8 steps) to 37 s (180 k-points, 2 steps) on 16 vCPUs (Intel Xeon), summing to 1.9 min.", "r²SCAN+U single point with band energies, 3 runs (18 atoms, 180 k-points, spin-polarised): from 15 s (bands at 32 k-points) to 26 s (bands at 17 k-points) on 16 vCPUs (Intel Xeon), summing to 64 s.", "Together these used 1.9 vCPU-hours."]}}